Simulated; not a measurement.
{"formula": "Sr3BiP", "space_group": "Pnma", "property": "refractive index and optical absorption", "method": {"name": "r²SCAN+rVV10 by independent particles, moved to HSE06's gap, without excitons, local fields, phonons or spin–orbit coupling", "program": "dft", "known_error": "In our tests on 54 crystals with direct gaps over 1.2 eV, it missed the refractive index measured below the gap by 3% on average, while Abbe numbers were about a quarter too high, and absorption near the edge was often only half the measured."}, "notes": ["If p, d or f levels of Bi form a band edge, spin–orbit coupling mixes them, which can shrink the spread between polarisations.", "The onsets share the error of HSE06's gap. In our tests on 56 compounds of Tl, Pb or Bi, HSE06 without spin–orbit coupling missed the measured gap by 0.5 eV on average, and was usually too wide.", "The remaining notes are on the crystal's structure and ground state.", "Without spin–orbit coupling, the gap in r²SCAN+rVV10 of a compound of Pb, Bi or Po can be far wider than the real one, as it is in PbTe and Bi₂Te₃.", "With spin–orbit coupling a gap in r²SCAN+rVV10 is usually too narrow, so it needn't be nearer the real one than the gap without."], "caution": "Some of these results are doubtful; see the notes after them.", "structure": {"cell": {"a": 8.311, "b": 11.267, "c": 7.872}, "sites": [["Sr", "4c", 0.043, 0.25, 0.1076], ["Sr", "8d", 0.1959, 0.0546, 0.6923], ["Bi", "4c", 0.4317, 0.25, 0.9802], ["P", "4a", 0, 0, 0]], "relaxed_in": "r²SCAN+rVV10", "starting_structure": "a guess, made by putting other elements into another crystal's structure, and relaxing or resizing it with learned potentials"}, "values": {"refractive_index_at_long_wavelengths": 2.87, "electronic_permittivity": 8.24, "refractive_index_at_589_nm": 3.74, "refractive_index_at_589_nm_by_polarisation": {"along a": 3.85, "along b": 3.7, "along c": 3.68}, "birefringence_at_long_wavelengths": 0.079, "birefringence_at_589_nm": 0.169, "abbe_number": null, "onset_of_direct_absorption_at_1_per_μm_eV": 1.33, "onset_above_band_gap_eV": 0.12, "onset_of_direct_absorption_at_10_per_μm_eV": 2.12, "direct_absorption_at_589_nm_per_μm": 9.7, "efficiency_of_an_ideal_solar_cell_0.5_μm_thick_by_direct_absorption_percent": 29.4}, "ground_state": {"method": "r²SCAN+rVV10", "program": "dft", "energy_above_hull_meV_per_atom": 0, "magnetic_order": "none"}, "notes_on_the_results": {"notes": ["Every transition is moved up by 0.12 eV, which makes the least direct gap 1.20 eV, as in HSE06. That is also its band gap.", "The transition across r²SCAN+rVV10's least direct gap, at Γ, is allowed: its Kane energy 2|p|²/m is 1.70 eV, as a mean over polarisations (0.00 along a, 5.1 along b and 0.00 along c). Another strong transition lies only 0.09 eV higher, and isn't counted.", "Some polarisation reaches 1 per μm at 1.26 eV, and at 1.37 eV all of them do, a spread of 0.11 eV. By axis, it is first reached at 1.31 eV along a, 1.26 eV along b and 1.37 eV along c.", "Up to 8 eV, the mean ε₂, smoothed, has a peak of 13 at 2.9 eV.", "Light of 589 nm lies above the direct gap, so the index there is the real part of a complex one, which we haven't tested and which can change fast with the wavelength. The mean index rises by 0.4393 from 656 to 486 nm, for an Abbe number of 6.3, which doesn't count, since the crystal absorbs at or near those wavelengths.", "Sunlight (AM1.5G) offers 39.8 mA/cm² above the band gap of 1.20 eV, of which a film 500 nm thick on a mirror, with no reflection at its front, absorbs 35.2. With only the radiative loss of a perfect absorber with that gap, a film's efficiency would be 29.4%.", "Spin–orbit coupling, which is left out, narrows the least direct gap by 0.30 eV, and may move the onsets by as much. The absorption at 589 nm could then be much stronger."]}, "run_times": {"this_property": ["HSE06 single point with band energies (20 atoms, 3×3×3 k-mesh, bands at 7 k-points): 51 s on 32 vCPUs (AMD EPYC).", "r²SCAN+rVV10 single point with independent-particle optics (20 atoms, 24 k-points, 184 empty bands): 7.8 min on 16 vCPUs (AMD EPYC).", "r²SCAN+rVV10 single point with independent-particle optics (20 atoms, 24 k-points, 1 k-point for the optics, 94 empty bands): 88 s on 4 vCPUs (AMD EPYC).", "Together these used 2.6 vCPU-hours."]}}